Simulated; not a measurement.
{"formula": "ZrCoIrIn", "space_group": "F-43m", "property": "magnetic ground state among collinear orders", "method": {"name": "r²SCAN", "program": "dft", "known_error": "On metals of V to Ni other than oxides and halides in our tests, it told rightly whether a magnet has a net moment or is an antiferromagnet in 82 of 96, made strong magnets' net moments 14% too large on average, and gave moments to 13 of 22 that have no magnetic order."}, "notes": ["The moments are spins alone, and a site's is that within a sphere whose radius is about 0.4 of its atom's shortest bond.", "The values with spin–orbit coupling rest on a further run, with no atom moved and the spins started along c. All the others leave it out.", "r²SCAN can give a metal moments that are too large, or that the real one lacks, and can choose the wrong order."], "caution": "Some of these results are doubtful; see the notes after them.", "structure": {"cell": {"a": 6.424}, "sites": [["Zr", "4a", 0, 0, 0], ["Co", "4c", 0.25, 0.25, 0.25], ["Ir", "4d", 0.75, 0.75, 0.75], ["In", "4b", 0.5, 0.5, 0.5]], "relaxed_in": "r²SCAN", "starting_structure": "a calculated one from the Open Quantum Materials Database"}, "values": {"magnetic_order": "antiferromagnetic", "kind_of_order_is_decided_in_this_method": true, "net_moment_μB_per_formula_unit": 0.0, "site_moments_μB": {"Co": [1.6, -1.6], "Ir": [0.12, -0.12]}, "with_spin_orbit": {"sizes_of_spin_moments_μB": {"Co": 1.61}}, "without_it_on_the_same_k_points": {"sizes_of_spin_moments_μB": {"Co": 1.61}}, "list_of_orders": [{"order": "the ground state's order (spins opposed in 2/3 of the Co–Co pairs at 4.54 Å and none at 6.42 Å)", "energy_meV_per_magnetic_atom": -56}, {"order": "parallel spins", "energy_meV_per_magnetic_atom": 0}, {"order": "spins opposed in 2/3 of the Co–Co pairs at 4.54 Å and 1/3 at 6.42 Å", "energy_meV_per_magnetic_atom": 9.5}, {"order": "spins opposed in half of the Co–Co pairs at 4.54 Å and all at 6.42 Å", "energy_meV_per_magnetic_atom": 183}]}, "ground_state": {"method": "r²SCAN", "program": "dft", "energy_above_hull_meV_per_atom": 0}, "notes_on_the_results": {"notes": ["By their coarse meshes of k-points, the list's energies can be several meV off.", "Spins are opposed in 2/3 of the Co–Co pairs at 4.54 Å and in none at 6.42 Å. The spins form alternating (100) layers, 3.2 Å apart.", "This is the lowest state found from five collinear starts. The list's distances and energies, per Co, are from rougher runs with fewer k-points, on the structure relaxed from parallel spins. With the full k-points, and relaxed only where that promised a gain, this state lies 55 meV per Co below parallel spins. The list leaves out the state without moments, which lies at +522."]}}